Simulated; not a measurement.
{"formula": "K3Li2TlF9", "space_group": "P-3m1", "property": "magnetic ground state among collinear orders", "method": {"name": "r²SCAN", "program": "dft", "known_error": "On oxides and halides that come out as metals without a U in our tests, it told rightly whether a magnet has a net moment or is an antiferromagnet in 25 of 44, and gave moments to 32 of 38 that have no magnetic order. Its competing phases and elements may have used any of our builds. Put on one zero, their energies agreed within 0.13 meV per atom in nine of ten, but about one magnetic run in fifty ended in another state."}, "notes": ["The moments are spins alone, and a site's is that within a sphere whose radius is about 0.4 of its atom's shortest bond.", "A label such as F1 counts that element's sites, in the structure's order.", "The values with spin–orbit coupling rest on a further run, with no atom moved and the spins started along c. All the others leave it out.", "Without a U, r²SCAN can turn an insulating oxide or halide with moments into a metal.", "r²SCAN can give a metal moments that are too large, or that the real one lacks, and can choose the wrong order."], "caution": "Some of these results are doubtful; see the notes after them.", "values": {"magnetic_order": "ferromagnetic", "kind_of_order_is_decided_in_this_method": false, "net_moment_μB_per_formula_unit": 1.0, "magnetisation_T": 0.056, "site_moments_μB": {"F1": 0.32}, "spin_polarisation_at_fermi_level_percent": -74, "whole_band_gap_of_the_insulating_spin_eV": 4.73, "with_spin_orbit": {"sizes_of_spin_moments_μB": {"F": {"from": 0.01, "to": 0.32}}, "net_spin_moment_μB_per_formula_unit": 1.0}, "without_it_on_the_same_k_points": {"sizes_of_spin_moments_μB": {"F": {"from": 0.01, "to": 0.32}}, "net_spin_moment_μB_per_formula_unit": 1.0}, "list_of_orders": [{"order": "parallel spins", "energy_meV_per_magnetic_atom": 0}, {"order": "spins opposed in none of the F1–F1 pairs at 2.86 Å, none at 4.95 Å and all at 7.38 Å", "energy_meV_per_magnetic_atom": 0.1}, {"order": "spins opposed in 2/3 of the F1–F1 pairs at 2.86 Å, 2/3 at 4.95 Å and all at 7.38 Å (0.2 μB on F)", "energy_meV_per_magnetic_atom": 22}, {"order": "spins opposed in 2/3 of the F1–F1 pairs at 2.86 Å, 2/3 at 4.95 Å and none at 7.38 Å (0.2 μB on F)", "energy_meV_per_magnetic_atom": 22}]}, "structure": {"cell": {"a": 5.72, "c": 7.381}, "sites": [["K", "1a", 0, 0, 0], ["K", "2d", "1/3", "2/3", 0.3055], ["Li", "2d", "1/3", "2/3", 0.8263], ["Tl", "1b", 0, 0, 0.5], ["F", "3e", 0.5, 0, 0], ["F", "6i", 0.1719, 0.8281, 0.677]], "relaxed_in": "r²SCAN", "starting_structure": "a calculated one from the Alexandria database"}, "ground_state": {"method": "r²SCAN", "program": "dft", "energy_above_hull_meV_per_atom": 59}, "notes_on_the_results": {"notes": ["By their coarse meshes of k-points, the list's energies can be several meV off.", "The polarisation is averaged over about 0.1 eV, and is negative since it favours the minority spin.", "The magnetic order is undecided, since the lowest states are too close to rank with confidence. One of them has opposed spins and no net moment, and the values are for another.", "This is the lowest state found from seven collinear starts. The list's distances and energies, per magnetic atom, are from rougher runs with fewer k-points, on the structure relaxed from parallel spins. With the full k-points, and relaxed only where that promised a gain, the best other state lies 0.1 meV per magnetic atom higher. The list leaves out further states, from +24 up. The atoms that count as magnetic here are 1/3 of the F.", "The ground state's Fermi level lies about 0.1 eV below a gap of about 4.5 eV, with 1 hole between them for every 15 atoms. It is a half-metal, with its gap in the majority spin. The polarisation's average reaches an edge of that gap, so the polarisation isn't a half-metal's 100% in the other spin, and the crystal may only be near one."]}}